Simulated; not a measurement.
{"step": "cyclo[C(CH)CHCHCHCH]* → cyclo[CCHCHCHCH]* + CH*", "face": "HfSi(210)", "about": "Part of a network of reactions for the thermal atomic layer deposition of HfSi on itself. The slab was cut from the crystal at rev-vdW-DF2's lattice (a = 6.878, b = 3.778, c = 5.234 Å), and is 6.0 Å thick, with its lowest 42% of atoms held and Si outermost. In rev-vdW-DF2 it had the lowest surface energy of 39 endings of 9 low-index faces that aren't polar, each in its smallest cell, at chemical potentials midway between those of the film's equilibria with its two neighbouring solids. In rev-vdW-DF2's tests of this slab with Cl, CO and an adatom, a finer k-mesh than the energies' moved an energy of adsorption by up to 0.004 eV (0.2%), a wider cell (where the site was the same) by 0.009 eV (0.5%), and more held layers by 0.07 eV (4.1%), where the percentages are of those energies' mean size.", "method": "Plane-wave PAW DFT in our DFT code. rev-vdW-DF2 made the structures and vibrations, from starts that learned potentials proposed, and r²SCAN+rVV10, optB88-vdW and RPBE are single points on those structures. optB88-vdW is close kin to rev-vdW-DF2, so their agreement shows little, and RPBE has no dispersion, so it binds large fragments too weakly. A star marks what is adsorbed. Each fragment is alone in its cell on a clean face, where a film that grows is crowded and rough. Energies are electronic, with no zero-point energy unless they say so. The slab is Hf24Si24, with its lowest 20 atoms held, in a cell of 1.07 nm² by 22.5 Å, with a dipole correction. Its k-mesh is 2×2 shifted for structures and 3×3 for energies, which are extrapolated from a Gaussian smearing of 0.2 eV. Each energy had a search for lower electronic states. rev-vdW-DF2's also tested for a magnet, and the other methods have spin only where it found one. Wavenumbers are with the slab held still, so by the reduced mass the stretch of a bond to one of its atoms is too low, by up to about half where that atom is much the lighter. Reactants and products are each at their lowest found, and apart, from runs that aren't among those timed here. Atoms count as bonded within 1.22 times the sum of their covalent radii plus 0.1 Å, and hollows of different stacking aren't told apart.", "search": "The learned potential PET-MAD began 18 scans and 40 guesses with the bonds half made, and refined the lowest, which it also tried at 24 other places. Another learned potential climbed from 32 copies of the lowest tops. DFT tried 2 of the lowest paths, and a lower one may exist. Moves between sites and conformers are taken to be faster than the step. One calculator jumped between all these structures, which is the likely cause of any warning on its trajectory's energy.", "known_errors": ["Against 15 barriers of small molecules on Ru, Rh, Ir and NiAl, derived from measurements (three are those of functionals that match molecular beams, one of them RPBE), the mean absolute error was 0.41 eV (46% of the mean size) in rev-vdW-DF2, 0.50 (55%) in r²SCAN+rVV10, 0.35 (39%) in optB88-vdW and 0.16 (18%) in RPBE. On average rev-vdW-DF2 put the 7 from the gas 0.56 eV (77%) too low, the 5 splittings on the surface 0.29 eV (31%) too low and the 3 recombinations 0.28 eV (22%) too high. In rev-vdW-DF2, 29 differences between them of over 0.2 eV (0.87 on average) were 58% off, and 86% had the right sign. So rev-vdW-DF2 missed our pass mark (0.2 eV and 25%, with differences under 50% off and 85% right in sign). RPBE met it. Trends between faces are barely tested. No measured case had a halogen, a precursor or a large ligand, or was on Mo or a silicide.", "A random 162 steps were searched again on PET-MAD alone, about three times as hard and from another seed. In rev-vdW-DF2 its top was over 0.1 eV lower (about 14% of a typical barrier) in 24, and that much higher in 11. Only 10 of the lower ones were converged saddles that lead to the products, and those were at most 0.5 eV lower.", "As a test of the program alone, VASP made r²SCAN+rVV10 single points on the same structures for 1099 steps of smaller fragments without spin. Its barriers differed from our DFT code's by a mean 0.004 eV (0.6% of their mean size), and by at most 0.03."], "outcome": "The top is a saddle that was converged on DFT's forces, with a negative curvature along its mode. DFT relaxations from its two sides gave the structures before and after it. Those could stop at 0.05 eV/Å, so either may be a shelf and no true minimum.", "top_above_the_reactants_eV": {"rev-vdW-DF2": 1.56, "r²SCAN+rVV10": 1.59, "optB88-vdW": 1.63, "RPBE": 1.67, "range": "0.11 eV, 7% of their mean size (0.07 eV without RPBE)"}, "reaction_energy_eV": {"rev-vdW-DF2": -0.29, "r²SCAN+rVV10": -0.37, "optB88-vdW": -0.29, "RPBE": -0.24, "range": "0.13 eV, 44% of their mean size (0.08 eV without RPBE)", "signs": "agree"}, "rates": {"about": "By transition-state theory, at kT/h over the highest in free energy of the top and the two sides, with no tunnelling, diffusion or count of equivalent paths. Where two fragments meet, a constant is per site, and is to be multiplied by both coverages. The adsorbate's atoms vibrate harmonically on a rigid slab, with imaginary modes and those under 50 cm⁻¹ raised to that, which understates the entropy of what is loosely bound.", "°C": [200, 300, 400], "forward": {"rev-vdW-DF2_zero_point_change_to_the_top_eV": -0.1, "rev-vdW-DF2_prefactor_over_the_top_at_300_°C_per_s": "9.7e+12", "log10_rate_constant_per_s": {"rev-vdW-DF2": [-2.6, 0.2, 2.1], "r²SCAN+rVV10": [-3.0, -0.1, 1.9], "optB88-vdW": [-3.4, -0.4, 1.6], "RPBE": [-3.8, -0.8, 1.3], "range": [1.2, 1.0, 0.8], "range_without_RPBE": [0.8, 0.6, 0.5]}}, "backward": {"rev-vdW-DF2_zero_point_change_to_the_top_eV": -0.03, "rev-vdW-DF2_prefactor_over_the_top_at_300_°C_per_s": "9.6e+12", "log10_rate_constant_per_s": {"rev-vdW-DF2": [-6.4, -3.0, -0.6], "r²SCAN+rVV10": [-7.6, -3.9, -1.4], "optB88-vdW": [-7.2, -3.6, -1.1], "RPBE": [-7.1, -3.5, -1.0], "range": [1.2, 0.9, 0.8], "range_without_RPBE": [1.2, 0.9, 0.8]}}}, "in_rev-vdW-DF2": {"apart": {"cyclo[C(CH)CHCHCHCH]*": "C to 2 Hf and 1 Si; H to 1 Hf; C to 1 Hf (×5)", "CH*": "C to 2 Hf and 1 Si", "cyclo[CCHCHCHCH]*": "C to 1 Hf and 1 Si; C to 1 Hf (×3); C to 2 Hf"}, "along_the_path": {"before": {"eV_against_the_top_on_the_structures_mesh": -1.13, "parting_C1–C3_Å": 1.52, "bonded": "C to 2 Hf and 1 Si; C to 1 Hf (×5)"}, "top": {"eV_against_the_top_on_the_structures_mesh": 0.0, "parting_C1–C3_Å": 2.0, "bonded": "C to 2 Hf and 1 Si; C to 1 Hf and 1 Si; C to 1 Hf (×4)"}, "after": {"eV_against_the_top_on_the_structures_mesh": -1.41, "parting_C1–C3_Å": 2.99, "bonded": "C to 2 Hf and 2 Si; C to 1 Hf and 1 Si; C to 1 Hf (×4)"}}, "at_the_top": {"bonds_to_the_slab_Å": {"C1–Si(s)": [1.98], "C1–Hf(s)": [2.27, 2.3], "C3–Si(s)": [2.01], "C3–Hf(s)": [2.41], "C4–Hf(s)": [2.42], "C6–Hf(s)": [2.51], "C8–Hf(s)": [2.59], "C10–Hf(s)": [2.56]}, "own_bonds_Å": {"C3–C4": 1.45, "C4–C6": 1.43, "C6–C8": 1.42, "C3–C10": 1.46, "C8–C10": 1.41}, "bader_charge_e": -2.04, "bader_charges_e": {"C1": -1.12, "C3": -0.6, "C4": -0.22, "C6": -0.16, "C8": -0.11, "C10": -0.13}, "work_function_eV": {"clean": 4.4, "with_it": 3.96}, "d_band_centre_of_the_bonded_atoms_when_clean_eV": 1.4, "largest_move_of_a_slab_atom_Å": 0.29, "wavenumbers_cm-1": "491i 90 165 233 255 276 343 410 497 504 574 604 766 769 786 808 823 842 868 980 1028 1048 1080 1150 1262 1306 1381 1388 3015 3020 3121 3139 3144", "structure_Å": "C1 0.00 0.00 0.89; H2 -0.34 -0.29 1.89; C3 1.58 1.07 1.47; C4 2.57 0.03 1.58; H5 2.35 -1.04 1.53; C6 3.78 0.58 2.11; H7 4.68 0.03 2.35; C8 3.52 1.95 2.40; H9 4.24 2.65 2.82; C10 2.19 2.26 2.05; H11 1.73 3.24 2.11; Hf(s) 1.20 -1.00 -0.77; Hf(s) -1.82 0.43 -0.46; Si(s) 0.42 1.70 -0.05; Hf(s) 3.29 1.56 -0.16"}}, "run_times": ["a search for a fragment's poses with the learned potential PET-MAD (59 atoms): 686 s on 16 vCPUs (Intel Xeon).", "a search for a step's saddles with the learned potential PET-MAD (59 atoms): 782 s on 16 vCPUs (AMD EPYC).", "rev-vdW-DF2 search for a saddle and its ends in our DFT code, with the learned potential PET-MAD choosing the steps (59 atoms): 386 s on 16 vCPUs (AMD EPYC).", "rev-vdW-DF2 relaxation of a slab in our DFT code (48 atoms): 69 s on 16 vCPUs (Intel Xeon).", "rev-vdW-DF2 single point on a slab in our DFT code, with a search for lower electronic states, 3 runs (48 to 59 atoms): 25 to 249 s each on 16 vCPUs (AMD EPYC, Intel Xeon).", "r²SCAN+rVV10 single point on a slab in our DFT code, with a search for lower electronic states, 2 runs (48 to 59 atoms): 90 to 101 s each on 16 vCPUs (AMD EPYC).", "optB88-vdW single point on a slab in our DFT code, with a search for lower electronic states, 2 runs (48 to 59 atoms): 50 to 84 s each on 16 vCPUs (AMD EPYC, Intel Xeon).", "RPBE single point on a slab in our DFT code, with a search for lower electronic states, 2 runs (48 to 59 atoms): 24 to 112 s each on 16 vCPUs (AMD EPYC, Intel Xeon).", "searches for saddles and their ends with a learned potential, and not DFT (59 atoms): 5 s on one shared H100.", "rev-vdW-DF2 force constants of an adsorbate by finite differences in our DFT code, 2 runs (59 atoms): 396 to 456 s each on 16 vCPUs (AMD EPYC)."]}